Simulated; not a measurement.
{"formula": "Li3ReH8", "space_group": "I-42m", "property": "Bader charges", "method": {"name": "r²SCAN, with Bader's analysis of the density", "program": "our DFT code", "known_error": "In our tests on over 100 crystals, our DFT code's and VASP's mean charges of an element differed by 0.01 e in the median, and by about 0.3 e at most, in perchlorates, where our DFT code's match a calculation with all the electrons."}, "notes": ["Sites are numbered by element in the order of the structure's list, and are given only where an element's atoms differ by 0.05 e or more.", "A Bader charge is not an oxidation state: in a salt it's usually smaller, and in an alloy it also counts how the atoms share the space.", "Our own script averages the atoms' charges, and gives any maximum of the density on a bond between two like atoms of a non-metal or metalloid to those atoms.", "The values leave out spin–orbit coupling.", "The remaining notes are on the crystal's structure and ground state.", "The crystal lies 19 meV per atom above another structure of this formula, one built by analogy with a form of Na₃ReH₈, in space group Cm.", "The gap in r²SCAN is typically 20 to 30% too narrow, by our tests."], "values": {"mean_charges_e": {"Li": 0.9, "Re": 0.96, "H": -0.46}, "charges_of_unlike_sites_e": {"H1": -0.43, "H2": -0.49}, "mean_basin_volumes_Å3": {"Li": 3.7, "Re": 15.8, "H": 8.1}}, "structure": {"cell": {"a": 4.965, "c": 7.432}, "sites": [["Li", "2a", 0, 0, 0], ["Li", "4d", 0, 0.5, 0.25], ["Re", "2b", 0, 0, 0.5], ["H", "8i", 0.1379, 0.1379, 0.3141], ["H", "8i", 0.2339, 0.2339, 0.5632]], "relaxed_in": "r²SCAN", "starting_structure": "a calculated one from the Alexandria database"}, "ground_state": {"method": "r²SCAN", "program": "our DFT code", "energy_above_hull_meV_per_atom": 19, "magnetic_order": "none"}, "run_times": {"this_property": ["Our DFT code, r²SCAN single point with Bader charges (12 atoms, 432 k-points): 15 s on 4 vCPUs (Intel Xeon)."]}}